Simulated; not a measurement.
{"formula": "CaGeSiO5", "space_group": "C2/c", "property": "point defect", "of": {"defect": "N on O's site", "site": ["O", "8f", 0.1887, 0.433, 0.9148]}, "method": {"name": "r²SCAN supercell at one k-point, searched from several starting structures in PBEsol, relaxed in VASP, given its energies by single points in our DFT code, corrected for its size, and set against HSE06's band edges", "program": "VASP 6.6.1 for the supercells' structures, with our DFT code for their energies, our DFT code for the band edges and the permittivity, and pydefect 0.10.1 for the correction", "known_error": "Twenty-four acceptors' levels were 0.26 eV from measured ones on average, and mostly too deep; formation energies were 0.5 eV off for Schottky and Frenkel pairs, nearly all in halides, and a like calculation of neutral oxygen vacancies was 0.8 eV off. All those tests but the oxygen vacancies' had VASP's energies for the supercells, and not our DFT code's. The cells weren't relaxed again in our DFT code, which would usually change the energies only slightly. A capture's relaxation and emission peak are more sensitive to that."}, "notes": ["The remaining notes are on the crystal's structure and ground state.", "The gap in r²SCAN is typically 20 to 30% too narrow, by our tests."], "caution": "Some of these results are doubtful; see the notes after them.", "structure": {"cell": {"a": 6.483, "b": 8.606, "c": 6.767, "beta": 113.52}, "sites": [["Ca", "4e", 0, 0.3326, 0.25], ["Ge", "4a", 0, 0, 0], ["Si", "4e", 0, 0.6843, 0.25], ["O", "4e", 0, 0.0714, 0.25], ["O", "8f", 0.1014, 0.2063, 0.6121], ["O", "8f", 0.1887, 0.433, 0.9148]], "relaxed_in": "r²SCAN", "starting_structure": "a calculated one from the Open Quantum Materials Database"}, "values": {"host_band_gap_eV": 5.72, "stable_charges": null, "transition_levels": [{"charges": "+3/0", "above_valence_band_eV": null, "below_conduction_band_eV": null}, {"charges": "0/-1", "above_valence_band_eV": 2.39, "below_conduction_band_eV": 3.33}], "formation_energy_with_fermi_level_at_valence_band_top_eV": {"+3": null, "+2": null, "+1": null, "0": 3.47, "-1": 5.86}, "formation_energy_with_fermi_level_in_mid_gap_eV": 3.0, "growth_for_these_energies": {"favours_the_defect": "most", "chemical_potentials_from_elements_at_0_K_eV": {"N": -1.03, "O": -2.78}, "in_equilibrium_with": ["elemental Ge", "N₂ gas at 1000 K and 1 bar", "solid CaSiO₃ from the Materials Project"]}, "unpaired_electrons": {"+3": null, "0": 1, "-1": 0}, "capture_of_a_carrier": {"charge_before": 0, "captures": "electron", "zero_phonon_line_eV": 3.33, "relaxation_energy_eV": 1.48, "mean_phonon_energy_meV": 70, "huang_rhys_factor": 21.2, "classical_barrier_to_nonradiative_capture_eV": 0.58, "emission_peak_if_radiative_eV": 1.85, "emission_width_at_300_K_eV": 0.81}}, "ground_state": {"method": "r²SCAN", "program": "our DFT code", "energy_above_hull_meV_per_atom": 0, "magnetic_order": "none"}, "notes_on_the_results": {"notes": ["Charges from +3 to −1 were calculated, in a supercell of 80 atoms whose images lie 9.6 Å apart. There, at one mean-value k-point, away from Γ, VASP relaxed 17 defect structures with PBEsol, and then, with r²SCAN, the best at each charge that the defect held. A relaxation stops, often at its first step in the second functional, once it is predicted to gain under 4 meV more in the first or 8 meV in the second, and that gain is counted. One that runs out of steps may have up to 50 meV left. The size correction (after Kumagai and Oba) uses a static permittivity of 9.5 to 11.9 by axis. Of three sites it is on the one that is lowest at a charge of −1, by 0.01 and 0.45 eV in PBEsol. Its other charges were started only there, and on another site its levels may differ.", "Aligned by the mean electrostatic potential, HSE06's valence-band top lies 0.87 eV below r²SCAN's, and its conduction-band bottom 0.32 eV above r²SCAN's, whose gap is 4.53 eV with the supercell's settings. Unless it is said below, a deep level stays put while those edges move, so its depth changes by that edge's shift.", "The formation energies and levels are from single points in our DFT code with r²SCAN, at the same k-point, on the structures that VASP relaxed: the perfect cell's and the defect's at charges of +3, +2, +1, 0 and −1. The elements' energies are our DFT code's too, as the chemical potentials are. The structures, the spins, the orbitals that decide which states count and the relaxation that follows a capture are VASP's. So are r²SCAN's own gap and band edges above, and the energy by which the perfect crystal traps a carrier, which therefore compares only roughly with the energies here.", "A charge between +3 and 0 may be stable too.", "At a charge of −1, it has 1 Si at 1.66 Å, 1 Ge at 1.85 Å and 1 Ca at 2.40 Å, where O had 1 Si at 1.63 Å, 1 Ge at 1.95 Å and 1 Ca at 2.39 Å. At a charge of 0, with one unpaired electron and 76% of the atoms' spin on one N, it has 1 Si at 1.71 Å, 1 Ge at 1.92 Å and 1 Ca at 2.41 Å, where O had 1 Si at 1.63 Å, 1 Ge at 1.95 Å and 1 Ca at 2.39 Å. At a charge of +3, it has 1 O at 1.24 Å and 1 Ca at 2.44 Å, where O had 1 Si at 1.63 Å, 1 Ge at 1.95 Å and 1 Ca at 2.39 Å (of which 1 Ge is now 2.98 Å away and 1 Si is now 1.90 Å away), and lies 0.8 Å off the site, and one Si atom has moved 1.3 Å off its site.", "At a charge of +1 it or the atoms near it can rearrange, but the best such structure that was found didn't come out stable: it has 1 O at 1.56 Å, 1 Si at 1.76 Å, 1 Ge at 1.89 Å and 1 Ca at 2.45 Å, where O had 1 Si at 1.63 Å, 1 Ge at 1.95 Å and 1 Ca at 2.39 Å, and lies 0.8 Å off the site.", "At a charge of 0 the defect can capture an electron from the conduction-band bottom, which frees 3.33 eV. The atoms then move, by 3.2 amu^½ Å in mass-weighted distance, and give 1.48 eV to phonons, so the emission peaks at 1.85 eV. Of that relaxation, 0.45 eV is the correction for the cell's size, mostly for the ions' polarisation beyond it. The motion and its forces are only those within the cell. By the forces that set off that motion, the phonons' mean energy is 70 meV, and so the Huang–Rhys factor is 21. That makes the band 0.76 eV wide at half its height in the cold, and 0.81 eV at 300 K. The two states' parabolas cross 0.58 eV up, which is the classical barrier to capture without light. Any error in HSE06's gap passes into these energies. Stiff modes rule the phonons' mean energy, so the Huang–Rhys factor is a lower bound. The electron is taken from its band's edge, though by this method it first traps itself in this crystal, by 0.30 eV, which would lower the zero-phonon line by as much. In our tests in GaN, this method's emission peaks were 0.15 to 0.9 eV too low.", "Where this defect's charge is +3 or +2, an atom has left its site, or a carrier lies some way off, so the defect has no clear centre. The size correction's point charge is then put at whichever of several places, among the defect's parts, makes the correction largest. One point charge describes so extended a defect only roughly, so those energies and their levels are less sure.", "N₂ and O₂ are taken as no richer than at 1000 K and 1 bar, and all else is at 0 K. With the Fermi level near enough to the valence-band top its energy may be below zero, and if so it would form until it had pushed the Fermi level back.", "The size correction reaches 1.6 eV, so the energy at a charge of +3 is less sure. No charge more positive than +3 was calculated, though it may reach one, so a level may be missing, and the formation energy too high. Only the nearest neighbours are listed, so longer bonds may be left out. HSE06 often makes so wide a gap too narrow, by a few tenths of an eV or, in the widest, by over 2 eV, so levels may lie further from one edge or both than is given, and one just inside the true gap may be missed. The edges' error also passes into the formation energies of charged states, and of those with a shallow or localised carrier.", "At one or more charges, the potentials at the distant atoms, on which the correction for the supercell's size is aligned, disagree among themselves. So that correction is unusually uncertain there, and the values that it's likeliest to spoil aren't given.", "With two or more holes, this defect may have a lower structure than the search found, since the atoms around it can then bond or move in more ways than were tried. So the values that this is likeliest to change aren't given, and the others are for the structures that were found."]}, "run_times": {"this_property": ["Our DFT code, r²SCAN single point (16 atoms, 63 k-points): 8 s on 4 vCPUs (AMD EPYC).", "Our DFT code, HSE06 single point with band energies (16 atoms, 30 k-points, bands at 1 k-point): 46 s on 16 vCPUs (AMD EPYC).", "Our DFT code, r²SCAN single point with band energies (16 atoms, 135 k-points, bands at 4 k-points): 15 s on 4 vCPUs (AMD EPYC).", "Our DFT code, r²SCAN DFPT Γ-point phonons, permittivity and Born charges with their ground state (16 atoms, 63 k-points, further k-points of its own for the field's response): 18 s on 16 vCPUs (AMD EPYC).", "pydefect, finite-size charge corrections, 20 runs: 2 to 3 s each on 4 vCPUs, summing to 45 s.", "Our DFT code, r²SCAN single point, 6 runs (80 atoms, 1 k-point): from 22 s to 48 s (spin-polarised) on 4 vCPUs (Intel Xeon), summing to 3.6 min.", "Its runs, timed or not, include those on the perfect crystal, and any on an element, but not those behind its hull of competing phases."]}}